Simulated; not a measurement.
{"formula": "Y3Ni7As4", "space_group": "C2/m", "property": "electric field gradients and quadrupole couplings", "method": {"name": "r²SCAN", "program": "our DFT code", "known_error": "In our tests on 74 crystals, 83 quadrupole couplings of various elements lay typically 10% from the measured ones, and within 25% four times in five, though small ones can be far off."}, "notes": ["The gradients are for atoms at rest. Vzz is the tensor's principal value of largest size. A coupling is the size of eQVzz/h, for the isotope's tabulated quadrupole moment Q (Stone, IAEA, INDC(NDS)-0833, 2021). A site's number counts its element's sites in the structure's order.", "The gradient at Ni1, Ni2, Ni3 and Ni4 is less sure than the known error says. In our repeats of gradients over 0.3 × 10²¹ V/m² that passed our other checks, our DFT code's and VASP's sizes differed by over a quarter at 17 of 48 sites of Ni and 12 of 44 of Ir, against 4% of all others."], "caution": "Some of these results are doubtful; see the notes after them.", "values": {"sites": {"Y1": {"Vzz_1e21_V_per_m2": -6.03, "asymmetry": 0.27}, "Y2": {"Vzz_1e21_V_per_m2": 1.69, "asymmetry": 0.83}, "Ni1": {"Vzz_1e21_V_per_m2": 3.45, "asymmetry": 0.49, "isotope": "61Ni", "quadrupole_coupling_size_MHz": 13.5, "highest_NQR_line_MHz": 7.02}, "Ni2": {"Vzz_1e21_V_per_m2": 1.95, "asymmetry": 0.94, "isotope": "61Ni", "quadrupole_coupling_size_MHz": 7.65, "highest_NQR_line_MHz": 4.35}, "Ni3": {"Vzz_1e21_V_per_m2": -1.15, "asymmetry": 0.72, "isotope": "61Ni", "quadrupole_coupling_size_MHz": 4.5, "highest_NQR_line_MHz": 2.44}, "Ni4": {"Vzz_1e21_V_per_m2": -1.96, "asymmetry": 0.46, "isotope": "61Ni", "quadrupole_coupling_size_MHz": 7.68, "highest_NQR_line_MHz": 3.98}, "As1": {"Vzz_1e21_V_per_m2": -7.07, "asymmetry": 0.87, "Vzz_axis": "at 48° to its shortest bond (to Ni)", "isotope": "75As", "quadrupole_coupling_size_MHz": 53.2, "highest_NQR_line_MHz": 29.8}, "As2": {"Vzz_1e21_V_per_m2": 6.89, "asymmetry": 0.71, "Vzz_axis": "at 61° to its shortest bond (to Ni)", "isotope": "75As", "quadrupole_coupling_size_MHz": 51.8, "highest_NQR_line_MHz": 28.0}}}, "structure": {"cell": {"a": 14.783, "b": 3.938, "c": 8.928, "beta": 125.69}, "sites": [["Y", "2a", 0, 0, 0], ["Y", "4i", 0.322, 0, 0.3336], ["Ni", "2c", 0, 0, 0.5], ["Ni", "4i", 0.1389, 0, 0.4018], ["Ni", "4i", 0.3101, 0, 0.973], ["Ni", "4i", 0.4969, 0, 0.7151], ["As", "4i", 0.1127, 0, 0.8279], ["As", "4i", 0.3353, 0, 0.7176]], "relaxed_in": "r²SCAN", "starting_structure": "a calculated one from the Alexandria database"}, "ground_state": {"method": "r²SCAN", "program": "our DFT code", "energy_above_hull_meV_per_atom": 79, "magnetic_order": "none"}, "notes_on_the_results": {"notes": ["By Löwdin's projections, As1's p orbital along the axis of Vzz holds 1.35 electrons, and the two across it 1.30 each on average; As2's p orbital along the axis of Vzz holds 1.30 electrons, and the two across it 1.35 each on average. These counts move charge from anions to cations, so they compare only between sites with like neighbours, and to about 0.03 electron. In our tests an imbalance of under 0.2 electron followed the gradient poorly.", "At Y1, Y2, Ni1, Ni2, Ni3 and Ni4, a coarser mesh of k-points may change the gradient by up to a quarter, or by 0.04 × 10²¹ V/m² where it is small.", "Where the asymmetry is near 1, Vzz's sign and axis say little."]}, "run_times": {"this_property": ["Our DFT code, r²SCAN single point with electric field gradients, 2 runs (14 atoms): 35 s (432 k-points) and 72 s (1,029 k-points) on 16 vCPUs (Intel Xeon).", "Our DFT code, r²SCAN single point (14 atoms, 432 k-points): 48 s on 16 vCPUs (Intel Xeon).", "Together these used 41 vCPU-minutes."]}}